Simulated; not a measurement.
{"formula": "SrMg30NiO32", "space_group": "P4/mmm", "property": "Bader charges", "method": {"name": "r²SCAN+U (U = 2.4 eV on Ni), with Bader's analysis of the density", "program": "our DFT code", "known_error": "In our tests on over 100 crystals, our DFT code's and VASP's mean charges of an element differed by 0.01 e in the median, and by about 0.3 e at most, in perchlorates, where our DFT code's match a calculation with all the electrons."}, "notes": ["Sites are numbered by element in the order of the structure's list, and are given only where an element's atoms differ by 0.05 e or more.", "A Bader charge is not an oxidation state: in a salt it's usually smaller, and in an alloy it also counts how the atoms share the space.", "Our own script averages the atoms' charges, and gives any maximum of the density on a bond between two like atoms of a non-metal or metalloid to those atoms.", "The remaining notes are on the crystal's structure and ground state.", "In our tests on oxides of divalent Mn or Ni, the gap in r²SCAN with a U was mostly too narrow, by up to 1.8 eV.", "r²SCAN+U can choose the wrong magnetic order, or give one to a crystal that really has none."], "caution": "The crystal's structure or ground state is in some doubt; see the notes after the results.", "structure": {"cell": {"a": 8.492, "c": 8.493}, "sites": [["Sr", "1a", 0, 0, 0], ["Mg", "1b", 0, 0, 0.5], ["Mg", "1d", 0.5, 0.5, 0.5], ["Mg", "2e", 0, 0.5, 0.5], ["Mg", "2f", 0, 0.5, 0], ["Mg", "4j", 0.2557, 0.2557, 0], ["Mg", "4k", 0.2507, 0.2507, 0.5], ["Mg", "8s", 0.2552, 0, 0.255], ["Mg", "8t", 0.2511, 0.5, 0.25], ["Ni", "1c", 0.5, 0.5, 0], ["O", "2g", 0, 0, 0.2705], ["O", "2h", 0.5, 0.5, 0.2521], ["O", "4i", 0, 0.5, 0.2536], ["O", "4l", 0.2706, 0, 0], ["O", "4m", 0.2538, 0, 0.5], ["O", "4n", 0.2525, 0.5, 0], ["O", "4o", 0.2512, 0.5, 0.5], ["O", "8r", 0.2501, 0.2501, 0.2496]], "relaxed_in": "r²SCAN+U (U = 2.4 eV on Ni)", "starting_structure": "a calculated one from the Materials Project"}, "values": {"mean_charges_e": {"Sr": 1.46, "Mg": 1.74, "Ni": 1.24, "O": -1.72}, "charges_of_unlike_sites_e": {"O1": -1.69, "O2": -1.67, "O3": -1.74, "O4": -1.69, "O5": -1.74, "O6": -1.66, "O7": -1.74, "O8": -1.74}, "mean_basin_volumes_Å3": {"Sr": 13.1, "Mg": 4.5, "Ni": 8.8, "O": 14.2}}, "ground_state": {"method": "r²SCAN+U", "program": "our DFT code", "energy_above_hull_meV_per_atom": 43, "magnetic_order": "ferromagnetic", "kind_of_order_is_decided_in_this_method": false}, "notes_on_the_results": {"notes": ["The remaining notes are on the crystal's structure and ground state.", "The magnetic order is undecided, since the lowest states are too close to rank with confidence. The spins lie 8.5 Å or more apart and hardly couple, so they would be paramagnetic at all but the lowest temperatures.", "The gap depends on the order: in r²SCAN+U and on the same k-points, another state, with opposed spins and no net moment, has a gap that is 0.06 eV wider."]}, "run_times": {"this_property": ["Our DFT code, r²SCAN+U single point with Bader charges (64 atoms, 90 k-points, spin-polarised): 4.0 min on 16 vCPUs (Intel Xeon)."]}}